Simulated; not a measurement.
{"formula": "Sr2MgCu3Sn4", "space_group": "P-4m2", "property": "electric field gradients and quadrupole couplings", "method": {"name": "r²SCAN", "program": "dft", "known_error": "In our tests on 74 crystals, 83 quadrupole couplings of various elements lay typically 10% from the measured ones, and within 25% four times in five, though small ones can be far off."}, "notes": ["Spin–orbit coupling is left out, which can move the gradients at and beside Sn. In our tests it moved some heavy elements' by next to nothing, and Bi's in Bi₂Se₃ by over half."], "caution": "Some of these results are doubtful; see the notes after them.", "structure": {"cell": {"a": 4.523, "c": 11.391}, "sites": [["Sr", "2g", 0, 0.5, 0.2546], ["Mg", "1a", 0, 0, 0], ["Cu", "1b", 0.5, 0.5, 0], ["Cu", "2g", 0, 0.5, 0.6296], ["Sn", "1c", 0.5, 0.5, 0.5], ["Sn", "1d", 0, 0, 0.5], ["Sn", "2g", 0, 0.5, 0.8571]], "relaxed_in": "r²SCAN", "starting_structure": "a calculated one from the Alexandria database"}, "values": {"sites": null}, "ground_state": {"method": "r²SCAN", "program": "dft", "energy_above_hull_meV_per_atom": 36, "magnetic_order": "none"}, "notes_on_the_results": {"notes": ["The gradients are for atoms at rest. Vzz is the tensor's principal value of largest size, in 10²¹ V/m², and η its asymmetry. C_Q is the size of eQVzz/h, for ⁶³Cu, which has spin 3/2 and Q = −220 mb (Stone, IAEA, INDC(NDS)-0833, 2021). A site's number counts its element's sites in the structure's order. None is given as a value, since a gradient at Cu didn't settle.", "The gradient at Cu1 didn't settle, since its Vzz of about −0.17 changes by 0.05 on a coarser mesh of k-points.", "At Cu2, Vzz = −1.78 along c (towards a neighbouring Sn) and η = 0.14, so ⁶³Cu has C_Q = 9.49 MHz and its NQR line at 4.76 MHz.", "By Löwdin's projections, Cu2's d orbitals hold 9.74 electrons, and dxy + dx²−y² − (dxz + dyz)/2 − dz² is 0.00, with z along the axis of Vzz. These counts move charge from anions to cations, so they compare only between sites with like neighbours, and to about 0.03 electron. A positive imbalance makes Vzz more positive, but uneven p orbitals, which aren't counted, often outweigh it.", "Vzz at other sites: Sr +3.01, Mg −0.56, Sn1 −15.8, Sn2 −17.3, Sn3 +6.67.", "At another element's site that isn't called unsure, a coarser mesh of k-points may change the gradient by up to a quarter, or by 0.04 × 10²¹ V/m² where it is small."]}, "run_times": {"this_property": ["r²SCAN single point with electric field gradients (10 atoms, 1,620 k-points): 34 s on 16 vCPUs (Intel Xeon).", "r²SCAN single point with electric field gradients (10 atoms, 784 k-points): 89 s on 4 vCPUs (Intel Xeon).", "r²SCAN single point (10 atoms, 384 k-points): 69 s on 4 vCPUs (Intel Xeon).", "Together these used 20 vCPU-minutes."]}}